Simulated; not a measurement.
{"formula": "Y2Cu3AgGa4", "space_group": "P-4m2", "property": "optical response and colour of a metal", "method": {"name": "r²SCAN", "program": "dft", "known_error": "In our tests on 21 metals, its reflectance near 633 nm missed the measured one by 4 percentage points in the median, but by 19 to 28 in copper, TiN and AuAl₂, and in an earlier test by 38 in VN."}, "notes": ["The spectrum is that of independent particles, without local fields or spin–orbit coupling. The free electrons' damping isn't calculated, but taken as 0.1 eV. The transitions between bands are smeared by 0.1 eV, and their lifetimes, which would smooth peaks and dips, are left out.", "A reflectance is a flat surface's at normal incidence, and the colour is that of its mirror reflection in daylight. They and ε are means over polarisations. The film is free-standing and has that mean ε, and the sunlight is AM1.5G. The sphere is far smaller than the wavelength, and a value for a range is a mean over photon energy.", "r²SCAN puts the filled d bands of Cu too high, so any transitions from them begin too low, in a true metal by some tenths of an eV.", "The lowest plasmon is taken as the first energy at which ε₁ rises through zero with an ε₂ under 2, or under 5 if that zero is sharp. The strongest peak of energy loss can lie far higher. Over 8 eV ε₁ often grazes zero, so the plasmon can be many eV wide, and another zero could have counted. Its energy hasn't been tested against measurement."], "values": {"unscreened_plasma_energy_of_free_electrons_eV": 6.01, "least_unscreened_plasma_energy_over_polarisations_eV": 5.79, "polarisation_of_plasmon_and_onset": "none, as they are those of the mean ε", "lowest_plasmon_eV": 13.75, "interband_onset_eV": null, "reflectance_percent": {"450 nm": 49, "550 nm": 51, "633 nm": 68, "650 nm": 69}, "permittivity_at_633_nm": {"ε1": -9.9, "ε2": 11}, "interband_ε2": {"0.5 eV": 47, "0.75 eV": 36, "1 eV": 28, "1.25 eV": 20, "1.5 eV": 18, "2 eV": 9.7, "3 eV": 8.1, "5 eV": 8.0}, "plasmonic_quality_−ε1/ε2_at_633_nm": 0.92, "colour_CIELAB": {"L*": 79, "a*": 9, "b*": 7, "C*": 11}, "sunlight_absorbed_by_an_opaque_piece_percent": 34, "daylight_through_a_10_nm_film_percent": 38, "width_of_hyperbolic_range_eV": 0.0, "absorption_of_a_small_sphere_in_water_um2_per_um3": {"400 to 700 nm": 25, "700 to 1350 nm": 4.6}, "mean_interband_ε2_from_800_to_2500_nm": 29}, "structure": {"cell": {"a": 4.12, "c": 10.271}, "sites": [["Y", "2g", 0, 0.5, 0.2569], ["Cu", "1a", 0, 0, 0], ["Cu", "2g", 0, 0.5, 0.6283], ["Ag", "1b", 0.5, 0.5, 0], ["Ga", "1c", 0.5, 0.5, 0.5], ["Ga", "1d", 0, 0, 0.5], ["Ga", "2g", 0, 0.5, 0.8571]], "relaxed_in": "r²SCAN", "starting_structure": "a calculated one from the Alexandria database"}, "ground_state": {"method": "r²SCAN", "program": "dft", "energy_above_hull_meV_per_atom": 27, "magnetic_order": "none"}, "notes_on_the_results": {"notes": ["The free electrons' plasma energy is 6.01 eV (6.1 across c and 5.8 along c). The mean ε₁ first rises through zero at 3.11 eV, but with an ε₂ of 8.2 that is too damped to count as a plasmon. The lowest zero that is sharp, or has little loss, is the plasmon at 13.75 eV.", "Up to 8 eV, the mean ε₂ of the transitions between bands has a local peak of 11 at 3.9 eV. It is already over 1 at 0.3 eV, the lowest energy that is looked at, so no onset is given. A clear window, in which it stays under 1 just above the plasmon, is looked for only where the plasmon lies under 5 eV.", "The absorption of a small sphere of it in water has no strong, clear peak between 0.5 and 5 eV, but rises to 67 μm² per μm³ by 5 eV. The sphere's plasmon needs ε₁ near −3.5 and a small ε₂.", "From 2.44 eV to 3.28 eV, ε₁ is negative for one polarisation and positive for another, and that is the widest of several such stretches. But to count as hyperbolic it has to be larger in size than ε₂ in both, and no such range is 0.05 eV wide. Within that stretch it comes nearest at 3.05 eV, where ε is −1.8 + 7.6i across c and 2.2 + 9.3i along c."]}, "run_times": {"this_property": ["r²SCAN single point with independent-particle optics (10 atoms, 384 k-points, 192-point k-mesh for the optics, 140 bands, k·p interpolation between the k-points): 1.7 min on 4 vCPUs (AMD EPYC)."]}}